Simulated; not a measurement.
{"formula": "Na3MnNp2N6", "space_group": "C2/m", "property": "Mössbauer parameters", "of": {"nucleus": "237Np"}, "method": {"name": "r²SCAN", "program": "dft", "known_error": "In our tests its isomer shifts missed 6 measured ones by 6 mm/s on average, of a range of 92."}, "notes": ["The parameters are for atoms at rest. They are calculated with harder PAW data than usual. Velocities are for the γ ray of 59.54 keV. The coupling is eQVzz, for the ground level's tabulated quadrupole moment Q of +3886 mb (Stone, IAEA, INDC(NDS)-0833, 2021).", "The isomer shift is against NpAl₂, from the density at the nucleus by a straight line that is fitted to the measured shifts of 6 sites. So few sites, of which only one is in a metal, make the known error itself unsure. The one of Np(VI) was missed by 16 mm/s when it was left out of the fit. We haven't compared this nucleus's calculated couplings with measured ones.", "Spin–orbit coupling is left out, which can move the gradients at and beside Np. In our tests it moved some heavy elements' by next to nothing, and Bi's in Bi₂Se₃ by over half.", "The gradients are those of the magnetic state, whose order, uneven filling of the orbitals or slight distortion can give a site a gradient or an asymmetry that the structure's symmetry forbids.", "The remaining notes are on the crystal's structure and ground state.", "One of its competing phases is an azide, and r²SCAN makes azides too stable beside N₂. So an azide can seem stable though the real one would release energy by giving off N₂.", "A partly filled 5f shell has several states in r²SCAN, and a calculation can end in one that is up to 0.1 eV per atom above the lowest, with another gap and another ranking of the magnetic orders.", "The ground state's moments on neptunium are the spins alone, without the orbital moments that spin–orbit coupling brings. The real moments on neptunium, and their order, may be quite different, or they may vanish.", "r²SCAN puts the filled 5f levels of neptunium too high and the empty ones too low, so the real gap may be much wider than r²SCAN's.", "r²SCAN can choose the wrong magnetic order, or give one to a crystal that really has none."], "values": {"sites": {"Np": {"isomer_shift_mm_per_s": -48, "quadrupole_coupling_mm_per_s": null}}}, "structure": {"cell": {"a": 5.514, "b": 10.4, "c": 5.786, "beta": 105.08}, "sites": [["Na", "2a", 0, 0, 0], ["Na", "4g", 0, 0.3434, 0], ["Mn", "2d", 0, 0.5, 0.5], ["Np", "4h", 0, 0.1636, 0.5], ["N", "4i", 0.239, 0, 0.6832], ["N", "8j", 0.2453, 0.1683, 0.3052]], "relaxed_in": "r²SCAN", "starting_structure": "a calculated one from the Alexandria database"}, "ground_state": {"method": "r²SCAN", "program": "dft", "energy_above_hull_meV_per_atom": 27, "magnetic_order": "antiferromagnetic"}, "notes_on_the_results": {"notes": ["At Np the calculation gives a quadrupole coupling eQVzz of +141.78 mm/s, from Vzz = +72.5 at 29° to its shortest bond (to N) and η = 0.56, with Vzz in 10²¹ V/m².", "No quadrupole coupling is given as a value, since the f shell may be partly filled, and this calculation can't be relied on for which of its orbitals are filled.", "No hyperfine field is given, since at Np it usually comes mostly from the 5f electrons' orbital moment, which needs spin–orbit coupling."]}, "run_times": {"this_property": ["r²SCAN single point with electric field gradients (24 atoms, 144 k-points, spin-polarised, 800 eV cutoff): 90 s on 16 vCPUs (Intel Xeon)."]}}